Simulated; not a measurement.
{"formula": "Pd6AuZn2", "space_group": "P4_2/mnm", "property": "relaxed structure and formation energy", "method": {"name": "r²SCAN", "program": "dft", "known_error": "On alloys and other crystals with few anions or none in our tests, it missed measured formation enthalpies by 0.05 eV per atom and volumes by 1.5% on average. Its competing phases and elements may have used any of our builds. Put on one zero, their energies agreed within 0.13 meV per atom in nine of ten, but about one magnetic run in fifty ended in another state."}, "notes": ["A learned potential took the relaxation's first steps, and DFT finished it. No distortion of lower symmetry was looked for, except any that an order of spins or orbitals brings, so the crystal may be unstable against one.", "The values with spin–orbit coupling rest on a further run, with no atom moved. All the others leave it out.", "The hull is built from a list of measured and predicted phases of these elements, in the same method. Most of those were relaxed by a learned potential and then loosely by DFT, which in a few left the potential's cell as it was.", "In our tests the cohesive energies of 22 transition metals missed by 0.4 eV per atom on average, and a compound carries its elements' errors in proportion.", "The states at the Fermi level are averaged over about 0.1 eV.", "A label such as Pd1 counts that element's sites, in the structure's order.", "The formation energy is relative to fcc Pd (ferromagnetic in r²SCAN, unlike the real metal; the moments lower that metal by about 10 meV per Pd atom), fcc Au and hcp Zn.", "Our list of phases has no other structure of this formula, so none was compared."], "structure": {"cell": {"a": 8.207, "c": 3.972}, "sites": [["Pd", "4f", 0.3371, 0.3371, 0], ["Pd", "8i", 0.0023, 0.3331, 0], ["Au", "2a", 0, 0, 0], ["Zn", "4g", 0.3245, 0.6755, 0]], "relaxed_in": "r²SCAN", "before_relaxation": {"source": "a calculated one from the Alexandria database", "space_group": "P4_2/mnm", "cell": {"a": 8.261, "c": 4.044}, "sites": [["Pd", "4f", 0.3376, 0.3376, 0], ["Pd", "8i", 0.0028, 0.3334, 0], ["Au", "2a", 0, 0, 0], ["Zn", "4g", 0.3243, 0.6757, 0]]}}, "values": {"formation_energy_eV_per_atom": -0.321, "energy_above_hull_meV_per_atom": 24, "cohesive_energy_eV_per_atom": 3.76, "band_gap_eV": 0.0, "states_at_fermi_level_per_eV_per_atom": 0.48, "unenhanced_sommerfeld_coefficient_mJ_per_K2_per_mol_of_atoms": 1.13, "density_g_per_cm3": 11.99, "volume_Å3_per_atom": 14.86, "magnetic_order": "none", "formation_energy_with_spin_orbit_eV_per_atom": -0.323, "band_gap_with_spin_orbit_eV": 0.0, "states_at_fermi_level_with_spin_orbit_per_eV_per_atom": 0.46, "dimensions_of_bonding": 3, "is_polar": false, "nearest_neighbours_Å": {"Pd–Zn": 2.68, "Pd–Au": 2.73}, "neighbours": {"Pd1": "4 Zn (2 at 2.73 and 2 at 2.78 Å), 2 Au at 2.74 Å and 6 Pd (2 at 2.75 and 4 at 2.78 Å) [cuboctahedron]", "Pd2": "3 Zn (1 at 2.68 and 2 at 2.76 Å), 1 Au at 2.73 Å and 8 Pd at 2.74 to 2.78 Å [cuboctahedron]", "Au": "8 Pd (4 at 2.73 and 4 at 2.74 Å) and 4 Zn at 2.85 Å [cuboctahedron]", "Zn": "10 Pd at 2.68 to 2.78 Å and 2 Au at 2.85 Å [cuboctahedron]"}, "shortest_distances_of_other_pairs_Å": {"Au–Au": 3.97, "Zn–Zn": 3.97}, "lowest_mixture_of_other_formulas": [{"formula": "Pd2Zn", "space_group": "Pnma", "share_of_atoms": 0.611, "formation_energy_eV_per_atom": -0.48, "structure_is_from": "the Materials Project"}, {"formula": "PdAu", "space_group": "I4_1/amd", "share_of_atoms": 0.222, "formation_energy_eV_per_atom": -0.111, "structure_is_from": "our own calculations"}, {"formula": "Pd8Zn", "space_group": "I4/mmm", "share_of_atoms": 0.167, "formation_energy_eV_per_atom": -0.166, "structure_is_from": "OQMD"}], "energy_above_that_mixture_meV_per_atom": 24}, "notes_on_the_results": {"notes": ["The relaxed crystal is itself among the listed phases, one from Alexandria.", "No lower state came from starting with parallel spins."]}, "run_times": {"relaxation_and_ground_state": ["The learned potential PET-MAD, first guess at the structure, which DFT may not use (18 atoms): 17 s on 4 vCPUs (AMD EPYC).", "r²SCAN single point, 5 runs (18 atoms): from 12 s (108 k-points, light settings) to 42 s (108 k-points, spin-polarised, light settings) on 4 vCPUs (Intel Xeon), summing to 2.2 min.", "r²SCAN relaxation, 2 runs (18 atoms, 5 steps): 21 s (160 k-points) and 86 s (350 k-points) on 4 vCPUs.", "r²SCAN single point with band energies (18 atoms, 160 k-points, bands at 109 k-points): 39 s on 4 vCPUs (AMD EPYC).", "r²SCAN single point with density of states (18 atoms, 64 k-points, 512-point k-mesh for the density of states): 19 s on 4 vCPUs (AMD EPYC 9R45).", "r²SCAN+SOC single point with density of states (18 atoms, 64 k-points, 512-point k-mesh for the density of states): 4 s on one H100 GPU.", "Together these used 21 vCPU-minutes and 4 s of an H100."]}}